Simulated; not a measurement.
{"formula": "TlAuSnS3", "space_group": "P2_1/m", "property": "refractive index and optical absorption", "method": {"name": "r²SCAN+rVV10 by independent particles, moved to HSE06's gap, without excitons, local fields, phonons or spin–orbit coupling", "program": "dft", "known_error": "In our tests on 54 crystals with direct gaps over 1.2 eV, it missed the refractive index measured below the gap by 3% on average, while Abbe numbers were about a quarter too high, and absorption near the edge was often only half the measured."}, "notes": ["If p, d or f levels of Tl and Au form a band edge, spin–orbit coupling mixes them, which can brighten a weak or forbidden transition, though not one that parity forbids, and can shrink the spread between polarisations.", "The onsets share the error of HSE06's gap. In our tests on 150 semiconductors to which it gave 1 to 4 eV, HSE06 missed the measured gap by 0.3 eV on average, and was up to about 1 eV too narrow in ionic ones.", "Coordinates of k are in the reciprocal axes of the conventional cell.", "The remaining notes are on the crystal's structure and ground state.", "Without spin–orbit coupling, a narrow gap in r²SCAN+rVV10 of a compound of Sb, Te, Hg or Tl can be too wide as well as too narrow."], "caution": "Some of these results are doubtful; see the notes after them.", "structure": {"cell": {"a": 8.799, "b": 3.796, "c": 9.777, "beta": 111.12}, "sites": [["Tl", "2e", 0.2048, 0.25, 0.1793], ["Au", "2e", 0.5549, 0.25, 0.9021], ["Sn", "2e", 0.8442, 0.25, 0.3383], ["S", "2e", 0.3558, 0.25, 0.67], ["S", "2e", 0.8173, 0.25, 0.0769], ["S", "2e", 0.9328, 0.25, 0.6181]], "relaxed_in": "r²SCAN+rVV10", "starting_structure": "a calculated one from the Open Quantum Materials Database"}, "values": {"refractive_index_at_long_wavelengths": 2.87, "electronic_permittivity": 8.23, "refractive_index_at_589_nm": 3.44, "refractive_index_at_589_nm_by_polarisation": {"along b": 3.27, "at 53° from c": 3.38, "at 32° from a": 3.66}, "birefringence_at_long_wavelengths": 0.159, "birefringence_at_589_nm": 0.391, "abbe_number": null, "onset_of_direct_absorption_at_1_per_μm_eV": 1.93, "onset_above_band_gap_eV": 0.6, "onset_of_direct_absorption_at_10_per_μm_eV": 2.37, "direct_absorption_at_589_nm_per_μm": 3.8, "efficiency_of_an_ideal_solar_cell_0.5_μm_thick_by_direct_absorption_percent": 15.6}, "ground_state": {"method": "r²SCAN+rVV10", "program": "dft", "energy_above_hull_meV_per_atom": 55, "magnetic_order": "none"}, "notes_on_the_results": {"notes": ["Every transition is moved up by 0.59 eV, which makes the least direct gap 1.83 eV, as in HSE06. The band gap in HSE06 is 1.33 eV, and without phonons nothing is absorbed between the two.", "The transition across r²SCAN+rVV10's least direct gap, at a point near k = (0.08, 0, 0.33), is weak: its Kane energy 2|p|²/m is 0.24 eV, as a mean over polarisations. The first transition at that point whose mean Kane energy is 1 eV or more lies 0.18 eV higher.", "Some polarisation reaches 1 per μm at 1.85 eV, and at 2.15 eV all of them do, a spread of 0.30 eV. The first polarisation lies along b and the last at 48° from c, 90° apart.", "Up to 9 eV, the mean ε₂, smoothed by 0.1 eV, has peaks of 5.7 at 2.6 eV and 11 at 5.3 eV.", "Light of 589 nm lies above the direct gap, so the index there is the real part of a complex one, which we haven't tested and which can change fast with the wavelength. The mean index rises by 0.2111 from 656 to 486 nm, for an Abbe number of 11.6, which doesn't count, since the crystal absorbs at or near those wavelengths.", "Sunlight (AM1.5G) offers 35.3 mA/cm² above the band gap of 1.33 eV, of which a film 500 nm thick on a mirror, with no reflection at its front, absorbs 16.7 by direct transitions. With only the radiative loss of a perfect absorber with that gap, a film's efficiency would be 15.6%. With so indirect a gap a real film also absorbs with a phonon's help, as silicon does, and could be far more efficient.", "Spin–orbit coupling, which is left out, narrows the least direct gap by 0.12 eV, and may move the onsets by as much."]}, "run_times": {"this_property": ["HSE06 single point with band energies (12 atoms, 63 k-points, bands at 12 k-points): 46 s on 16 vCPUs (Intel Xeon).", "r²SCAN+rVV10 single point with independent-particle optics (12 atoms, 120 k-points, 60-point k-mesh for the optics, 120 bands, k·p interpolation between the k-points): 33 s on 16 vCPUs (Intel Xeon).", "r²SCAN+rVV10 single point with independent-particle optics (12 atoms, 120 k-points, 1 k-point for the optics, 19 empty bands): 8 s on 16 vCPUs (AMD EPYC).", "Together these used 23 vCPU-minutes."]}}